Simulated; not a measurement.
{"series": "Ions by the loss of X from NFX2, in the gas", "what_changes": "the ligand X", "about": "These values are gathered from the members' own records, and the series may have further members that aren't given here. A pair of members is compared in the methods that have both. The methods disagree on it if two put it in opposite orders, each by more than any stated margin, and it's otherwise too close to tell if one is within that margin. Signs are counted likewise. A percentage is null where the mean size is within the margin. Agreement between methods doesn't show that they're right.", "quantities": [{"quantity": "the threshold at 0 K of dissociative attachment, with the electron on what is lost, in eV", "methods_and_checks": ["A threshold is the least energy that an electron has to bring for the parts at rest, with no barrier or resonance calculated, and a negative one means that the step gives out energy. Single points in PySCF, in a triple-zeta basis with diffuse functions (quadruple zeta for CCSD(T)), on ωB97X-D3(BJ) structures, with a shared spin–orbit shift and, unless the value is vertical, zero-point energy. A member may never have been made. Each ion has the lowest form that any start reached. Other isomers weren't searched for, and may lie lower. Thresholds of attachment aren't checked against measurements."], "members": [{"member": "e⁻ + NH2F → NHF + H⁻ (X = H)", "ωB97M-V": 3.05, "PBE0-D3(BJ)": 3.07, "r²SCAN-D4": 2.92, "B2GP-PLYP-D3(BJ)": 3.22, "CCSD(T)": 3.1}, {"member": "e⁻ + NFCl2 → NFCl + Cl⁻ (X = Cl)", "ωB97M-V": -2.07, "PBE0-D3(BJ)": -2.1, "r²SCAN-D4": -2.17, "B2GP-PLYP-D3(BJ)": -2.12, "CCSD(T)": -2.03}, {"member": "e⁻ + NFBr2 → NFBr + Br⁻ (X = Br)", "ωB97M-V": -2.16, "PBE0-D3(BJ)": -2.21, "r²SCAN-D4": -2.26, "B2GP-PLYP-D3(BJ)": -2.14, "CCSD(T)": -2.11}], "agreement": {"margin": 0.05, "all methods": {"on_each_member's_sign": {"agree": 3, "disagree": 0}, "on_each_pair's_order": {"agree": 2, "disagree": 0, "too_close_to_tell": 1}}, "PBE0-D3(BJ) against ωB97M-V": {"on_each_member's_sign": {"agree": 3, "disagree": 0}, "on_each_pair's_order": {"agree": 3, "disagree": 0}, "mean_difference": -0.02, "mean_absolute_difference_as_percent_of_the_mean_size": 1.4, "mean_absolute_difference_in_changes_between_members_as_percent_of_their_mean_size": 1.3}, "r²SCAN-D4 against ωB97M-V": {"on_each_member's_sign": {"agree": 3, "disagree": 0}, "on_each_pair's_order": {"agree": 3, "disagree": 0}, "mean_difference": -0.11, "mean_absolute_difference_as_percent_of_the_mean_size": 4.5, "mean_absolute_difference_in_changes_between_members_as_percent_of_their_mean_size": 0.6}, "B2GP-PLYP-D3(BJ) against ωB97M-V": {"on_each_member's_sign": {"agree": 3, "disagree": 0}, "on_each_pair's_order": {"agree": 2, "disagree": 0, "too_close_to_tell": 1}, "mean_difference": 0.0467, "mean_absolute_difference_as_percent_of_the_mean_size": 3.3, "mean_absolute_difference_in_changes_between_members_as_percent_of_their_mean_size": 4.2}, "CCSD(T) against ωB97M-V": {"on_each_member's_sign": {"agree": 3, "disagree": 0}, "on_each_pair's_order": {"agree": 3, "disagree": 0}, "mean_difference": 0.0467, "mean_absolute_difference_as_percent_of_the_mean_size": 1.9, "mean_absolute_difference_in_changes_between_members_as_percent_of_their_mean_size": 0.2}}}, {"quantity": "the threshold at 0 K of dissociative ionisation, in eV", "methods_and_checks": ["A threshold is the least energy that an electron has to bring for the parts at rest, with no barrier or resonance calculated, and a negative one means that the step gives out energy. Single points in PySCF, in a triple-zeta basis with diffuse functions (quadruple zeta for CCSD(T)), on ωB97X-D3(BJ) structures, with a shared spin–orbit shift and, unless the value is vertical, zero-point energy. A member may never have been made. Each ion has the lowest form that any start reached. Other isomers weren't searched for, and may lie lower. The check that follows covers only the members that are marked as within it. On 16 measured thresholds of dissociative ionisation (of halomethanes, three hydrides and three carbonyls), ωB97M-V is off by a mean of 0.25 eV (2.1%), which passes the limit of 3% that was set beforehand, as do its trends."], "members": [{"member": "e⁻ + NH2F → NHF⁺ + H + 2 e⁻ (X = H)", "note": "The methods disagree on the spin of NHF⁺: the triplet is lower in r²SCAN-D4, by up to 0.02 eV. The relaxed NHF⁺ is taken as the singlet in every method. In the reference determinant of CCSD(T), NHF⁺ is a mixture of spins (⟨S²⟩ is 0.50, against 0.00 for a pure singlet), which makes CCSD(T) less sure.", "ωB97M-V": 15.45, "PBE0-D3(BJ)": 15.39, "r²SCAN-D4": 15.36, "B2GP-PLYP-D3(BJ)": 15.53, "CCSD(T)": 15.54}, {"member": "e⁻ + NFCl2 → NFCl⁺ + Cl + 2 e⁻ (X = Cl)", "ωB97M-V": 12.17, "PBE0-D3(BJ)": 12.21, "r²SCAN-D4": 12.17, "B2GP-PLYP-D3(BJ)": 12.11, "CCSD(T)": 12.15}, {"member": "e⁻ + NFBr2 → NFBr⁺ + Br + 2 e⁻ (X = Br)", "ωB97M-V": 11.45, "PBE0-D3(BJ)": 11.54, "r²SCAN-D4": 11.51, "B2GP-PLYP-D3(BJ)": 11.46, "CCSD(T)": 11.46}], "agreement": {"margin": 0.05, "all methods": {"on_each_member's_sign": {"agree": 3, "disagree": 0}, "on_each_pair's_order": {"agree": 3, "disagree": 0}}, "PBE0-D3(BJ) against ωB97M-V": {"on_each_member's_sign": {"agree": 3, "disagree": 0}, "on_each_pair's_order": {"agree": 3, "disagree": 0}, "mean_difference": 0.0233, "mean_absolute_difference_as_percent_of_the_mean_size": 0.5, "mean_absolute_difference_in_changes_between_members_as_percent_of_their_mean_size": 3.7}, "r²SCAN-D4 against ωB97M-V": {"on_each_member's_sign": {"agree": 3, "disagree": 0}, "on_each_pair's_order": {"agree": 3, "disagree": 0}, "mean_difference": -0.01, "mean_absolute_difference_as_percent_of_the_mean_size": 0.4, "mean_absolute_difference_in_changes_between_members_as_percent_of_their_mean_size": 3.8}, "B2GP-PLYP-D3(BJ) against ωB97M-V": {"on_each_member's_sign": {"agree": 3, "disagree": 0}, "on_each_pair's_order": {"agree": 3, "disagree": 0}, "mean_difference": 0.01, "mean_absolute_difference_as_percent_of_the_mean_size": 0.4, "mean_absolute_difference_in_changes_between_members_as_percent_of_their_mean_size": 3.5}, "CCSD(T) against ωB97M-V": {"on_each_member's_sign": {"agree": 3, "disagree": 0}, "on_each_pair's_order": {"agree": 3, "disagree": 0}, "mean_difference": 0.0267, "mean_absolute_difference_as_percent_of_the_mean_size": 0.3, "mean_absolute_difference_in_changes_between_members_as_percent_of_their_mean_size": 2.7}}}, {"quantity": "the threshold at 0 K of dissociative attachment, with the electron on what remains, in eV", "methods_and_checks": ["A threshold is the least energy that an electron has to bring for the parts at rest, with no barrier or resonance calculated, and a negative one means that the step gives out energy. Single points in PySCF, in a triple-zeta basis with diffuse functions (quadruple zeta for CCSD(T)), on ωB97X-D3(BJ) structures, with a shared spin–orbit shift and, unless the value is vertical, zero-point energy. A member may never have been made. Each ion has the lowest form that any start reached. Other isomers weren't searched for, and may lie lower. Thresholds of attachment aren't checked against measurements."], "members": [{"member": "e⁻ + NH2F → NHF⁻ (as loosely held pieces) + H (X = H)", "note": "NHF⁻ has 1 stretched or broken N–F bond (2.61 Å). Without the long bond, its pieces are NH (Hirshfeld charge -0.30) and F (Hirshfeld charge -0.70). So this value isn't comparable with an intact ion's.", "ωB97M-V": 2.62, "PBE0-D3(BJ)": 2.53, "r²SCAN-D4": 2.46, "B2GP-PLYP-D3(BJ)": 2.39, "CCSD(T)": 2.52}, {"member": "e⁻ + NFCl2 → NFCl⁻ (as loosely held pieces) + Cl (X = Cl)", "note": "NFCl⁻ has 1 stretched or broken N–Cl bond (3.06 Å). Without the long bond, its pieces are NF (Hirshfeld charge -0.11) and Cl (Hirshfeld charge -0.89). So this value isn't comparable with an intact ion's. The singlet of NFCl⁻ lies too close to its triplet to be sure of its spin.", "ωB97M-V": -0.13, "PBE0-D3(BJ)": -0.17, "r²SCAN-D4": -0.26, "B2GP-PLYP-D3(BJ)": -0.36, "CCSD(T)": -0.19}, {"member": "e⁻ + NFBr2 → NFBr⁻ (as loosely held pieces) + Br (X = Br)", "note": "NFBr⁻ has 1 stretched or broken N–Br bond (3.21 Å). Without the long bond, its pieces are NF (Hirshfeld charge -0.10) and Br (Hirshfeld charge -0.90). So this value isn't comparable with an intact ion's.", "ωB97M-V": -0.86, "PBE0-D3(BJ)": -0.81, "r²SCAN-D4": -0.83, "B2GP-PLYP-D3(BJ)": -0.9, "CCSD(T)": -0.78}], "agreement": {"margin": 0.05, "all methods": {"on_each_member's_sign": {"agree": 3, "disagree": 0}, "on_each_pair's_order": {"agree": 3, "disagree": 0}}, "PBE0-D3(BJ) against ωB97M-V": {"on_each_member's_sign": {"agree": 3, "disagree": 0}, "on_each_pair's_order": {"agree": 3, "disagree": 0}, "mean_difference": -0.0267, "mean_absolute_difference_as_percent_of_the_mean_size": 5.0, "mean_absolute_difference_in_changes_between_members_as_percent_of_their_mean_size": 4.0}, "r²SCAN-D4 against ωB97M-V": {"on_each_member's_sign": {"agree": 3, "disagree": 0}, "on_each_pair's_order": {"agree": 3, "disagree": 0}, "mean_difference": -0.0867, "mean_absolute_difference_as_percent_of_the_mean_size": 8.9, "mean_absolute_difference_in_changes_between_members_as_percent_of_their_mean_size": 5.5}, "B2GP-PLYP-D3(BJ) against ωB97M-V": {"on_each_member's_sign": {"agree": 3, "disagree": 0}, "on_each_pair's_order": {"agree": 3, "disagree": 0}, "mean_difference": -0.167, "mean_absolute_difference_as_percent_of_the_mean_size": 13.9, "mean_absolute_difference_in_changes_between_members_as_percent_of_their_mean_size": 5.5}, "CCSD(T) against ωB97M-V": {"on_each_member's_sign": {"agree": 3, "disagree": 0}, "on_each_pair's_order": {"agree": 3, "disagree": 0}, "mean_difference": -0.0267, "mean_absolute_difference_as_percent_of_the_mean_size": 6.6, "mean_absolute_difference_in_changes_between_members_as_percent_of_their_mean_size": 5.2}}}]}